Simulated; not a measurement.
{"series": "Wet etching of Ga(OH)₂(H₂O)–OGa(OH)₂(H₂O), with 3 further water molecules", "what_changes": "the etchant", "about": "These values are gathered from the members' own records, and the series may have further members that aren't given here. A pair of members is compared in the methods that have both. The methods disagree on it if two put it in opposite orders, each by more than any stated margin, and it's otherwise too close to tell if one is within that margin. Signs are counted likewise. A percentage is null where the mean size is within the margin. Agreement between methods doesn't show that they're right.", "quantities": [{"quantity": "the free-energy barrier at 25 °C, in kJ/mol, as the largest rise from the separate reactants, their complex or an intermediate", "methods_and_checks": ["Each cluster is a free molecule, whose name gives the bond that breaks after a dash, or as atoms 1 and 2 of its SMILES, and one step's rate isn't a film's etch rate. The functionals' values are def2-TZVPD single points by PySCF 2.15.1, in SMD water unless another continuum is named, on B3LYP-D4's structures, which a learned potential proposed, and with B3LYP-D4's vibrations. Any CCSD(T) is Psi4 1.11's DLPNO, with MP2's correction to the basis limit and ωB97M-V's solvation. The separate reactants are the cluster alone, and the etchant with its waters, each at 1 mol/L but for water, which is pure. Every method's barrier is along the path whose top is the lowest found by ωB97M-V, though it may start from a minimum beside that path, and every method's highest free energy is on that same path, which needn't be the lowest by the other methods. These calculations missed their check against measurements. ωB97M-V's barriers are 13 kJ/mol (17%) off on average for molecules in water, and order 49 of 53 clearly different pairs rightly, but its differences are about as far off as the measured ones are large. Against films' etch rates it's 27 kJ/mol (30%) off for Si, Ge and their compounds, and 44 (54%) too low for metals' oxides. It orders only 24 of 35 clear pairs of films rightly, and wrongly makes nitride faster than silica in dilute HF, and Ge slower than Si in H₂O₂.", "A metal starts with at most four neighbours here, fewer than it has in many solids, and so may react far more easily than its film. Its levels include its uptake of water, which is taken to be fast, so they aren't like for like with a nonmetal's. It can take up only the case's own few waters, which it shares with any second metal, so it may still have too few.", {"for": ["OH⁻", "H₃O⁺ (hydrolysis)", "water, helped by NH₃"], "about": "Water's own path also runs in such a bath, so a barrier above water's doesn't mean that this etchant slows the step."}, {"for": ["two HF", "HF with H₃O⁺", "HF₂⁻ with NH₄⁺", "H₂SO₄", "HCl", "HBr"], "about": "The etchant's parts start together, and the cost of bringing them together from a dilute bath is left out."}], "members": [{"member": "water", "note": "Hydrolysis. The cluster's form has OH(Ga) and OH(Ga)(Ga) in place of the named form's O(Ga)(Ga) and OH₂(Ga), since none was found that is clearly lower by ωB97M-V.", "ωB97M-V": 31.3, "PBE0-D3(BJ)": 36.2, "r²SCAN-D4": 31.0, "LC-ωPBE-D3(BJ)": 35.3, "ωB97M-V in C-PCM": 26.2}, {"member": "OH⁻", "note": "Hydrolysis. The cluster's form has OH(Ga) and OH(Ga)(Ga) in place of the named form's O(Ga)(Ga) and OH₂(Ga), since none was found that is clearly lower by ωB97M-V.", "ωB97M-V": 28.1, "PBE0-D3(BJ)": 30.5, "r²SCAN-D4": 25.9, "LC-ωPBE-D3(BJ)": 29.6, "ωB97M-V in C-PCM": 25.5}, {"member": "H₃O⁺ (hydrolysis)", "note": "Hydrolysis. The cluster's form has OH(Ga) and OH(Ga)(Ga) in place of the named form's O(Ga)(Ga) and OH₂(Ga), since none was found that is clearly lower by ωB97M-V.", "ωB97M-V": 41.8, "PBE0-D3(BJ)": 32.5, "r²SCAN-D4": 34.3, "LC-ωPBE-D3(BJ)": 36.0, "ωB97M-V in C-PCM": 52.6}, {"member": "F⁻", "note": "Binding first. The cluster's form has OH(Ga) and OH(Ga)(Ga) in place of the named form's O(Ga)(Ga) and OH₂(Ga), since none was found that is clearly lower by ωB97M-V.", "ωB97M-V": 24.6, "PBE0-D3(BJ)": 31.8, "r²SCAN-D4": 22.1, "LC-ωPBE-D3(BJ)": 32.6, "ωB97M-V in C-PCM": 21.6}, {"member": "HF₂⁻", "note": "Binding first. The cluster's form has OH(Ga) and OH(Ga)(Ga) in place of the named form's O(Ga)(Ga) and OH₂(Ga), since none was found that is clearly lower by ωB97M-V.", "ωB97M-V": 20.6, "PBE0-D3(BJ)": 18.4, "r²SCAN-D4": 22.0, "LC-ωPBE-D3(BJ)": 26.2, "ωB97M-V in C-PCM": 20.3}, {"member": "two HF", "note": "Binding first. Its zero leaves out the coming together of HF and HF from a dilute bath, whose free energy is +4 kJ/mol by ωB97M-V at 1 mol/L, from three waters round each. The cluster's form has OH(Ga) and OH(Ga)(Ga) in place of the named form's O(Ga)(Ga) and OH₂(Ga), since none was found that is clearly lower by ωB97M-V.", "ωB97M-V": 38.5, "PBE0-D3(BJ)": 39.5, "r²SCAN-D4": 32.8, "LC-ωPBE-D3(BJ)": 41.3, "ωB97M-V in C-PCM": 43.9}, {"member": "HF with H₃O⁺", "note": "Binding first. Its zero leaves out the coming together of HF and H₃O⁺ from a dilute bath, whose free energy is +21 kJ/mol by ωB97M-V at 1 mol/L, from three waters round each. The cluster's form has OH(Ga) and OH(Ga)(Ga) in place of the named form's O(Ga)(Ga) and OH₂(Ga), since none was found that is clearly lower by ωB97M-V.", "ωB97M-V": 51.1, "PBE0-D3(BJ)": 46.2, "r²SCAN-D4": 48.5, "LC-ωPBE-D3(BJ)": 49.4, "ωB97M-V in C-PCM": 60.8}, {"member": "HF₂⁻ with NH₄⁺", "note": "Binding first. Its zero leaves out the coming together of HF₂⁻ and NH₄⁺ from a dilute bath, whose free energy is +11 kJ/mol by ωB97M-V at 1 mol/L, from three waters round each. The cluster's form has OH(Ga) and OH(Ga)(Ga) in place of the named form's O(Ga)(Ga) and OH₂(Ga), since none was found that is clearly lower by ωB97M-V.", "ωB97M-V": 31.4, "PBE0-D3(BJ)": 29.9, "r²SCAN-D4": 30.5, "LC-ωPBE-D3(BJ)": 26.1, "ωB97M-V in C-PCM": 28.1}, {"member": "H₃PO₄", "note": "Binding first. The cluster's form has OH(Ga) and OH(Ga)(Ga) in place of the named form's O(Ga)(Ga) and OH₂(Ga), since none was found that is clearly lower by ωB97M-V.", "ωB97M-V": 28.5, "PBE0-D3(BJ)": 25.5, "r²SCAN-D4": 24.9, "LC-ωPBE-D3(BJ)": 21.9, "ωB97M-V in C-PCM": 35.2}, {"member": "H₂PO₄⁻", "note": "Binding first. The cluster's form has OH(Ga) and OH(Ga)(Ga) in place of the named form's O(Ga)(Ga) and OH₂(Ga), since none was found that is clearly lower by ωB97M-V.", "ωB97M-V": 22.2, "PBE0-D3(BJ)": 29.6, "r²SCAN-D4": 28.0, "LC-ωPBE-D3(BJ)": 27.8, "ωB97M-V in C-PCM": 22.8}, {"member": "H₂SO₄", "note": "Binding first. Its zero leaves out the coming together of HSO₄⁻ and H₃O⁺ from a dilute bath, whose free energy is +21 kJ/mol by ωB97M-V at 1 mol/L, from three waters round each. The cluster's form has OH(Ga) and OH(Ga)(Ga) in place of the named form's O(Ga)(Ga) and OH₂(Ga), since none was found that is clearly lower by ωB97M-V.", "ωB97M-V": 56.0, "PBE0-D3(BJ)": 48.7, "r²SCAN-D4": 51.7, "LC-ωPBE-D3(BJ)": 52.2, "ωB97M-V in C-PCM": 62.3}, {"member": "HCl", "note": "Binding first. Its zero leaves out the coming together of Cl⁻ and H₃O⁺ from a dilute bath, whose free energy is +22 kJ/mol by ωB97M-V at 1 mol/L, from three waters round each. The cluster's form has OH(Ga) and OH(Ga)(Ga) in place of the named form's O(Ga)(Ga) and OH₂(Ga), since none was found that is clearly lower by ωB97M-V.", "ωB97M-V": 27.2, "PBE0-D3(BJ)": 31.7, "r²SCAN-D4": 26.5, "LC-ωPBE-D3(BJ)": 30.2, "ωB97M-V in C-PCM": 25.8}, {"member": "HBr", "note": "Binding first. Its zero leaves out the coming together of Br⁻ and H₃O⁺ from a dilute bath, whose free energy is +25 kJ/mol by ωB97M-V at 1 mol/L, from three waters round each. The cluster's form has OH(Ga) and OH(Ga)(Ga) in place of the named form's O(Ga)(Ga) and OH₂(Ga), since none was found that is clearly lower by ωB97M-V.", "ωB97M-V": 34.2, "PBE0-D3(BJ)": 38.6, "r²SCAN-D4": 35.2, "LC-ωPBE-D3(BJ)": 38.0, "ωB97M-V in C-PCM": 30.9}, {"member": "Cl⁻", "note": "Binding first. The cluster's form has OH(Ga) and OH(Ga)(Ga) in place of the named form's O(Ga)(Ga) and OH₂(Ga), since none was found that is clearly lower by ωB97M-V.", "ωB97M-V": 25.4, "PBE0-D3(BJ)": 28.2, "r²SCAN-D4": 23.4, "LC-ωPBE-D3(BJ)": 31.9, "ωB97M-V in C-PCM": 19.2}, {"member": "NH₃", "note": "Binding first. The cluster's form has OH(Ga) and OH(Ga)(Ga) in place of the named form's O(Ga)(Ga) and OH₂(Ga), since none was found that is clearly lower by ωB97M-V.", "ωB97M-V": 38.3, "PBE0-D3(BJ)": 42.4, "r²SCAN-D4": 39.8, "LC-ωPBE-D3(BJ)": 40.5, "ωB97M-V in C-PCM": 40.2}, {"member": "water, helped by NH₃", "note": "Hydrolysis. The cluster's form has OH(Ga) and OH(Ga)(Ga) in place of the named form's O(Ga)(Ga) and OH₂(Ga), since none was found that is clearly lower by ωB97M-V.", "ωB97M-V": 31.9, "PBE0-D3(BJ)": 33.7, "r²SCAN-D4": 26.4, "LC-ωPBE-D3(BJ)": 34.0, "ωB97M-V in C-PCM": 29.5}, {"member": "NH₂OH, by its O", "note": "Binding first. The cluster's form has OH(Ga) and OH(Ga)(Ga) in place of the named form's O(Ga)(Ga) and OH₂(Ga), since none was found that is clearly lower by ωB97M-V.", "ωB97M-V": 29.9, "PBE0-D3(BJ)": 29.7, "r²SCAN-D4": 26.4, "LC-ωPBE-D3(BJ)": 29.3, "ωB97M-V in C-PCM": 32.2}, {"member": "HO₂⁻, keeping its O–O bond", "note": "Binding first. The cluster's form has OH(Ga) and OH(Ga)(Ga) in place of the named form's O(Ga)(Ga) and OH₂(Ga), since none was found that is clearly lower by ωB97M-V.", "ωB97M-V": 35.3, "PBE0-D3(BJ)": 45.5, "r²SCAN-D4": 35.2, "LC-ωPBE-D3(BJ)": 40.5, "ωB97M-V in C-PCM": 36.0}, {"member": "H₂O₂, keeping its O–O bond", "note": "Binding first. The cluster's form has OH(Ga) and OH(Ga)(Ga) in place of the named form's O(Ga)(Ga) and OH₂(Ga), since none was found that is clearly lower by ωB97M-V.", "ωB97M-V": 34.3, "PBE0-D3(BJ)": 41.3, "r²SCAN-D4": 34.7, "LC-ωPBE-D3(BJ)": 40.6, "ωB97M-V in C-PCM": 31.7}, {"member": "acetic acid", "note": "Binding first. The cluster's form has OH(Ga) and OH(Ga)(Ga) in place of the named form's O(Ga)(Ga) and OH₂(Ga), since none was found that is clearly lower by ωB97M-V.", "ωB97M-V": 54.4, "PBE0-D3(BJ)": 37.8, "r²SCAN-D4": 48.1, "LC-ωPBE-D3(BJ)": 45.2, "ωB97M-V in C-PCM": 58.0}, {"member": "oxalic acid", "note": "Binding first. The cluster's form has OH(Ga) and OH(Ga)(Ga) in place of the named form's O(Ga)(Ga) and OH₂(Ga), since none was found that is clearly lower by ωB97M-V.", "ωB97M-V": 60.6, "PBE0-D3(BJ)": 51.7, "r²SCAN-D4": 54.5, "LC-ωPBE-D3(BJ)": 56.1, "ωB97M-V in C-PCM": 63.7}], "agreement": {"margin": 4.0, "all methods": {"on_each_member's_sign": {"agree": 21, "disagree": 0}, "on_each_pair's_order": {"agree": 103, "disagree": 26, "too_close_to_tell": 81}}, "PBE0-D3(BJ) against ωB97M-V": {"on_each_member's_sign": {"agree": 21, "disagree": 0}, "on_each_pair's_order": {"agree": 123, "disagree": 6, "too_close_to_tell": 81}, "mean_difference": 0.181, "mean_absolute_difference_as_percent_of_the_mean_size": 15.0, "mean_absolute_difference_in_changes_between_members_as_percent_of_their_mean_size": 59.9}, "r²SCAN-D4 against ωB97M-V": {"on_each_member's_sign": {"agree": 21, "disagree": 0}, "on_each_pair's_order": {"agree": 136, "disagree": 0, "too_close_to_tell": 74}, "mean_difference": -2.08, "mean_absolute_difference_as_percent_of_the_mean_size": 8.6, "mean_absolute_difference_in_changes_between_members_as_percent_of_their_mean_size": 29.6}, "LC-ωPBE-D3(BJ) against ωB97M-V": {"on_each_member's_sign": {"agree": 21, "disagree": 0}, "on_each_pair's_order": {"agree": 129, "disagree": 7, "too_close_to_tell": 74}, "mean_difference": 0.91, "mean_absolute_difference_as_percent_of_the_mean_size": 12.6, "mean_absolute_difference_in_changes_between_members_as_percent_of_their_mean_size": 45.9}, "ωB97M-V in C-PCM against ωB97M-V": {"on_each_member's_sign": {"agree": 21, "disagree": 0}, "on_each_pair's_order": {"agree": 145, "disagree": 1, "too_close_to_tell": 64}, "mean_difference": 0.995, "mean_absolute_difference_as_percent_of_the_mean_size": 10.9, "mean_absolute_difference_in_changes_between_members_as_percent_of_their_mean_size": 43.5}}}, {"quantity": "the path's highest free energy above the separate reactants at 25 °C, in kJ/mol", "methods_and_checks": ["Each cluster is a free molecule, whose name gives the bond that breaks after a dash, or as atoms 1 and 2 of its SMILES, and one step's rate isn't a film's etch rate. The functionals' values are def2-TZVPD single points by PySCF 2.15.1, in SMD water unless another continuum is named, on B3LYP-D4's structures, which a learned potential proposed, and with B3LYP-D4's vibrations. Any CCSD(T) is Psi4 1.11's DLPNO, with MP2's correction to the basis limit and ωB97M-V's solvation. The separate reactants are the cluster alone, and the etchant with its waters, each at 1 mol/L but for water, which is pure. Every method's barrier is along the path whose top is the lowest found by ωB97M-V, though it may start from a minimum beside that path, and every method's highest free energy is on that same path, which needn't be the lowest by the other methods. These calculations missed their check against measurements. ωB97M-V's barriers are 13 kJ/mol (17%) off on average for molecules in water, and order 49 of 53 clearly different pairs rightly, but its differences are about as far off as the measured ones are large. Against films' etch rates it's 27 kJ/mol (30%) off for Si, Ge and their compounds, and 44 (54%) too low for metals' oxides. It orders only 24 of 35 clear pairs of films rightly, and wrongly makes nitride faster than silica in dilute HF, and Ge slower than Si in H₂O₂.", "A metal starts with at most four neighbours here, fewer than it has in many solids, and so may react far more easily than its film. Its levels include its uptake of water, which is taken to be fast, so they aren't like for like with a nonmetal's. It can take up only the case's own few waters, which it shares with any second metal, so it may still have too few.", {"for": ["OH⁻", "H₃O⁺ (hydrolysis)", "water, helped by NH₃"], "about": "Water's own path also runs in such a bath, so a barrier above water's doesn't mean that this etchant slows the step."}, {"for": ["two HF", "HF with H₃O⁺", "HF₂⁻ with NH₄⁺", "H₂SO₄", "HCl", "HBr"], "about": "The etchant's parts start together, and the cost of bringing them together from a dilute bath is left out."}], "members": [{"member": "water", "ωB97M-V": 26.4, "PBE0-D3(BJ)": 23.1, "r²SCAN-D4": 14.0, "LC-ωPBE-D3(BJ)": 30.1, "ωB97M-V in C-PCM": 14.0}, {"member": "OH⁻", "ωB97M-V": -27.7, "PBE0-D3(BJ)": -24.6, "r²SCAN-D4": -34.3, "LC-ωPBE-D3(BJ)": -17.9, "ωB97M-V in C-PCM": -52.2}, {"member": "H₃O⁺ (hydrolysis)", "ωB97M-V": 17.3, "PBE0-D3(BJ)": 20.0, "r²SCAN-D4": 5.5, "LC-ωPBE-D3(BJ)": 24.5, "ωB97M-V in C-PCM": 16.6}, {"member": "F⁻", "ωB97M-V": 19.6, "PBE0-D3(BJ)": 25.9, "r²SCAN-D4": 6.0, "LC-ωPBE-D3(BJ)": 32.6, "ωB97M-V in C-PCM": -1.2}, {"member": "HF₂⁻", "ωB97M-V": 14.3, "PBE0-D3(BJ)": 18.4, "r²SCAN-D4": -1.9, "LC-ωPBE-D3(BJ)": 26.2, "ωB97M-V in C-PCM": -4.5}, {"member": "two HF", "ωB97M-V": -11.7, "PBE0-D3(BJ)": 1.1, "r²SCAN-D4": -25.3, "LC-ωPBE-D3(BJ)": -2.8, "ωB97M-V in C-PCM": -16.3}, {"member": "HF with H₃O⁺", "ωB97M-V": -37.3, "PBE0-D3(BJ)": -20.4, "r²SCAN-D4": -39.2, "LC-ωPBE-D3(BJ)": -25.1, "ωB97M-V in C-PCM": -46.7}, {"member": "HF₂⁻ with NH₄⁺", "ωB97M-V": -4.2, "PBE0-D3(BJ)": 9.5, "r²SCAN-D4": -18.8, "LC-ωPBE-D3(BJ)": 7.8, "ωB97M-V in C-PCM": -12.5}, {"member": "H₃PO₄", "ωB97M-V": -17.4, "PBE0-D3(BJ)": -4.7, "r²SCAN-D4": -26.9, "LC-ωPBE-D3(BJ)": -4.9, "ωB97M-V in C-PCM": -28.0}, {"member": "H₂PO₄⁻", "ωB97M-V": 3.3, "PBE0-D3(BJ)": -0.6, "r²SCAN-D4": -6.1, "LC-ωPBE-D3(BJ)": 5.3, "ωB97M-V in C-PCM": -16.6}, {"member": "H₂SO₄", "ωB97M-V": -24.5, "PBE0-D3(BJ)": -10.2, "r²SCAN-D4": -29.2, "LC-ωPBE-D3(BJ)": -12.2, "ωB97M-V in C-PCM": -40.7}, {"member": "HCl", "ωB97M-V": -18.9, "PBE0-D3(BJ)": -17.7, "r²SCAN-D4": -19.6, "LC-ωPBE-D3(BJ)": -13.9, "ωB97M-V in C-PCM": -36.1}, {"member": "HBr", "ωB97M-V": -9.5, "PBE0-D3(BJ)": -9.7, "r²SCAN-D4": -11.6, "LC-ωPBE-D3(BJ)": -4.9, "ωB97M-V in C-PCM": -25.9}, {"member": "Cl⁻", "ωB97M-V": 24.1, "PBE0-D3(BJ)": 20.7, "r²SCAN-D4": 11.3, "LC-ωPBE-D3(BJ)": 31.9, "ωB97M-V in C-PCM": 0.6}, {"member": "NH₃", "ωB97M-V": 17.4, "PBE0-D3(BJ)": 14.8, "r²SCAN-D4": 8.9, "LC-ωPBE-D3(BJ)": 20.6, "ωB97M-V in C-PCM": 4.1}, {"member": "water, helped by NH₃", "ωB97M-V": 6.9, "PBE0-D3(BJ)": 2.1, "r²SCAN-D4": -9.2, "LC-ωPBE-D3(BJ)": 9.3, "ωB97M-V in C-PCM": -6.7}, {"member": "NH₂OH, by its O", "ωB97M-V": 14.6, "PBE0-D3(BJ)": 9.1, "r²SCAN-D4": 1.2, "LC-ωPBE-D3(BJ)": 15.3, "ωB97M-V in C-PCM": 3.3}, {"member": "HO₂⁻, keeping its O–O bond", "ωB97M-V": -4.9, "PBE0-D3(BJ)": 3.8, "r²SCAN-D4": -12.1, "LC-ωPBE-D3(BJ)": 6.5, "ωB97M-V in C-PCM": -24.7}, {"member": "H₂O₂, keeping its O–O bond", "ωB97M-V": 34.2, "PBE0-D3(BJ)": 31.0, "r²SCAN-D4": 20.3, "LC-ωPBE-D3(BJ)": 39.3, "ωB97M-V in C-PCM": 22.3}, {"member": "acetic acid", "ωB97M-V": 22.8, "PBE0-D3(BJ)": 15.7, "r²SCAN-D4": 7.6, "LC-ωPBE-D3(BJ)": 24.8, "ωB97M-V in C-PCM": 13.9}, {"member": "oxalic acid", "ωB97M-V": -19.4, "PBE0-D3(BJ)": -5.7, "r²SCAN-D4": -30.0, "LC-ωPBE-D3(BJ)": -4.6, "ωB97M-V in C-PCM": -9.4}], "agreement": {"margin": 4.0, "all methods": {"on_each_member's_sign": {"agree": 12, "disagree": 5, "too_close_to_tell": 4}, "on_each_pair's_order": {"agree": 146, "disagree": 27, "too_close_to_tell": 37}}, "PBE0-D3(BJ) against ωB97M-V": {"on_each_member's_sign": {"agree": 16, "disagree": 1, "too_close_to_tell": 4}, "on_each_pair's_order": {"agree": 169, "disagree": 8, "too_close_to_tell": 33}, "mean_difference": 3.63, "mean_absolute_difference_as_percent_of_the_mean_size": 38.3, "mean_absolute_difference_in_changes_between_members_as_percent_of_their_mean_size": 37.6}, "r²SCAN-D4 against ωB97M-V": {"on_each_member's_sign": {"agree": 17, "disagree": 1, "too_close_to_tell": 3}, "on_each_pair's_order": {"agree": 178, "disagree": 2, "too_close_to_tell": 30}, "mean_difference": -10.2, "mean_absolute_difference_as_percent_of_the_mean_size": 57.1, "mean_absolute_difference_in_changes_between_members_as_percent_of_their_mean_size": 22.7}, "LC-ωPBE-D3(BJ) against ωB97M-V": {"on_each_member's_sign": {"agree": 17, "disagree": 2, "too_close_to_tell": 2}, "on_each_pair's_order": {"agree": 176, "disagree": 0, "too_close_to_tell": 34}, "mean_difference": 7.74, "mean_absolute_difference_as_percent_of_the_mean_size": 43.2, "mean_absolute_difference_in_changes_between_members_as_percent_of_their_mean_size": 21.7}, "ωB97M-V in C-PCM against ωB97M-V": {"on_each_member's_sign": {"agree": 15, "disagree": 2, "too_close_to_tell": 4}, "on_each_pair's_order": {"agree": 168, "disagree": 9, "too_close_to_tell": 33}, "mean_difference": -13.0, "mean_absolute_difference_as_percent_of_the_mean_size": 77.6, "mean_absolute_difference_in_changes_between_members_as_percent_of_their_mean_size": 36.6}}}, {"quantity": "the free energy of the whole reaction with the neutral reagent, between separate molecules with no explicit water at 25 °C, in kJ/mol", "methods_and_checks": ["Each cluster is a free molecule, whose name gives the bond that breaks after a dash, or as atoms 1 and 2 of its SMILES, and one step's rate isn't a film's etch rate. The functionals' values are def2-TZVPD single points by PySCF 2.15.1, in SMD water unless another continuum is named, on B3LYP-D4's structures, which a learned potential proposed, and with B3LYP-D4's vibrations. Any CCSD(T) is Psi4 1.11's DLPNO, with MP2's correction to the basis limit and ωB97M-V's solvation. The separate reactants are the cluster alone, and the etchant with its waters, each at 1 mol/L but for water, which is pure.", "Against eight measured equilibria, ωB97M-V's net reactions are 28 kJ/mol (109%) too favourable for the four in which HF replaces a borate's OH, and 6 (47%) off on average for the rest.", {"for": ["HF"], "about": "Against the NBS tables (Wagman et al., J. Phys. Chem. Ref. Data 11, Suppl. 2, 1982), ωB97M-V in SMD hydrates a lone HF 14 kJ/mol (43%) too weakly, and a water 4 kJ/mol (16%) too strongly, which by itself makes the side with HF too high."}], "members": [{"member": "water", "note": "The form of [OH][Ga]([OH])(<-[OH2])[O][Ga]([OH])([OH])<-[OH2] that is used has OH(Ga) and OH(Ga)(Ga) in place of the named form's O(Ga)(Ga) and OH₂(Ga), since none was found that is clearly lower by ωB97M-V.", "ωB97M-V": 36.5, "PBE0-D3(BJ)": 42.8, "r²SCAN-D4": 43.5, "LC-ωPBE-D3(BJ)": 40.7, "CCSD(T)": 33.5, "ωB97M-V in C-PCM": 45.7}, {"member": "HF", "note": "The form of [OH][Ga]([OH])(<-[OH2])[O][Ga]([OH])([OH])<-[OH2] that is used has OH(Ga) and OH(Ga)(Ga) in place of the named form's O(Ga)(Ga) and OH₂(Ga), since none was found that is clearly lower by ωB97M-V.", "ωB97M-V": -4.4, "PBE0-D3(BJ)": 2.7, "r²SCAN-D4": 0.9, "LC-ωPBE-D3(BJ)": -1.1, "CCSD(T)": -4.4, "ωB97M-V in C-PCM": 6.8}, {"member": "H₃PO₄", "note": "The form of [OH][Ga]([OH])(<-[OH2])[O][Ga]([OH])([OH])<-[OH2] that is used has OH(Ga) and OH(Ga)(Ga) in place of the named form's O(Ga)(Ga) and OH₂(Ga), since none was found that is clearly lower by ωB97M-V.", "ωB97M-V": 1.1, "PBE0-D3(BJ)": 4.0, "r²SCAN-D4": 6.3, "LC-ωPBE-D3(BJ)": 2.6, "CCSD(T)": -1.0, "ωB97M-V in C-PCM": 5.4}, {"member": "H₂SO₄", "note": "The form of [OH][Ga]([OH])(<-[OH2])[O][Ga]([OH])([OH])<-[OH2] that is used has OH(Ga) and OH(Ga)(Ga) in place of the named form's O(Ga)(Ga) and OH₂(Ga), since none was found that is clearly lower by ωB97M-V. The form of O=S(=O)(O)[O][Ga]([OH])([OH])<-[OH2] that is used has O(S) and OH₂(Ga) in place of the named form's OH(Ga) and OH(S), since none was found that is clearly lower by ωB97M-V.", "ωB97M-V": -17.7, "PBE0-D3(BJ)": -14.7, "r²SCAN-D4": -10.9, "LC-ωPBE-D3(BJ)": -16.1, "CCSD(T)": -17.2, "ωB97M-V in C-PCM": 6.6}, {"member": "HCl", "note": "The form of [OH][Ga]([OH])(<-[OH2])[O][Ga]([OH])([OH])<-[OH2] that is used has OH(Ga) and OH(Ga)(Ga) in place of the named form's O(Ga)(Ga) and OH₂(Ga), since none was found that is clearly lower by ωB97M-V.", "ωB97M-V": -27.5, "PBE0-D3(BJ)": -25.4, "r²SCAN-D4": -20.9, "LC-ωPBE-D3(BJ)": -22.4, "CCSD(T)": -29.4, "ωB97M-V in C-PCM": -16.0}, {"member": "HBr", "note": "The form of [OH][Ga]([OH])(<-[OH2])[O][Ga]([OH])([OH])<-[OH2] that is used has OH(Ga) and OH(Ga)(Ga) in place of the named form's O(Ga)(Ga) and OH₂(Ga), since none was found that is clearly lower by ωB97M-V.", "ωB97M-V": -35.3, "PBE0-D3(BJ)": -34.6, "r²SCAN-D4": -28.6, "LC-ωPBE-D3(BJ)": -30.4, "CCSD(T)": -36.8, "ωB97M-V in C-PCM": -24.1}, {"member": "NH₃", "note": "The form of [OH][Ga]([OH])(<-[OH2])[O][Ga]([OH])([OH])<-[OH2] that is used has OH(Ga) and OH(Ga)(Ga) in place of the named form's O(Ga)(Ga) and OH₂(Ga), since none was found that is clearly lower by ωB97M-V. The form of [NH2][Ga]([OH])([OH])<-[OH2] that is used has NH₃(Ga) and OH(Ga) in place of the named form's NH₂(Ga) and OH₂(Ga), since none was found that is clearly lower by ωB97M-V.", "ωB97M-V": -2.6, "PBE0-D3(BJ)": -0.2, "r²SCAN-D4": 2.8, "LC-ωPBE-D3(BJ)": -4.3, "CCSD(T)": -7.1, "ωB97M-V in C-PCM": 7.8}, {"member": "NH₂OH, by its O", "note": "The form of [OH][Ga]([OH])(<-[OH2])[O][Ga]([OH])([OH])<-[OH2] that is used has OH(Ga) and OH(Ga)(Ga) in place of the named form's O(Ga)(Ga) and OH₂(Ga), since none was found that is clearly lower by ωB97M-V. The form of N[O][Ga]([OH])([OH])<-[OH2] that is used has NH₃(O) and OH(Ga) in place of the named form's NH₂(O) and OH₂(Ga), since none was found that is clearly lower by ωB97M-V.", "ωB97M-V": 15.6, "PBE0-D3(BJ)": 16.6, "r²SCAN-D4": 16.3, "LC-ωPBE-D3(BJ)": 14.8, "CCSD(T)": 13.1, "ωB97M-V in C-PCM": 20.2}, {"member": "H₂O₂, keeping its O–O bond", "note": "The form of [OH][Ga]([OH])(<-[OH2])[O][Ga]([OH])([OH])<-[OH2] that is used has OH(Ga) and OH(Ga)(Ga) in place of the named form's O(Ga)(Ga) and OH₂(Ga), since none was found that is clearly lower by ωB97M-V.", "ωB97M-V": 47.5, "PBE0-D3(BJ)": 55.0, "r²SCAN-D4": 52.2, "LC-ωPBE-D3(BJ)": 53.4, "CCSD(T)": 43.2, "ωB97M-V in C-PCM": 57.2}, {"member": "acetic acid", "note": "The form of [OH][Ga]([OH])(<-[OH2])[O][Ga]([OH])([OH])<-[OH2] that is used has OH(Ga) and OH(Ga)(Ga) in place of the named form's O(Ga)(Ga) and OH₂(Ga), since none was found that is clearly lower by ωB97M-V.", "ωB97M-V": 22.5, "PBE0-D3(BJ)": 24.6, "r²SCAN-D4": 25.2, "LC-ωPBE-D3(BJ)": 25.3, "CCSD(T)": 22.4, "ωB97M-V in C-PCM": 27.3}, {"member": "oxalic acid", "note": "The form of [OH][Ga]([OH])(<-[OH2])[O][Ga]([OH])([OH])<-[OH2] that is used has OH(Ga) and OH(Ga)(Ga) in place of the named form's O(Ga)(Ga) and OH₂(Ga), since none was found that is clearly lower by ωB97M-V.", "ωB97M-V": 13.2, "PBE0-D3(BJ)": 15.8, "r²SCAN-D4": 17.1, "LC-ωPBE-D3(BJ)": 16.6, "CCSD(T)": 12.5, "ωB97M-V in C-PCM": 20.2}], "agreement": {"margin": 4.0, "all methods": {"on_each_member's_sign": {"agree": 7, "disagree": 3, "too_close_to_tell": 1}, "on_each_pair's_order": {"agree": 48, "disagree": 0, "too_close_to_tell": 7}}, "PBE0-D3(BJ) against ωB97M-V": {"on_each_member's_sign": {"agree": 8, "disagree": 0, "too_close_to_tell": 3}, "on_each_pair's_order": {"agree": 51, "disagree": 0, "too_close_to_tell": 4}, "mean_difference": 3.43, "mean_absolute_difference_as_percent_of_the_mean_size": 16.8, "mean_absolute_difference_in_changes_between_members_as_percent_of_their_mean_size": 8.7}, "r²SCAN-D4 against ωB97M-V": {"on_each_member's_sign": {"agree": 8, "disagree": 0, "too_close_to_tell": 3}, "on_each_pair's_order": {"agree": 52, "disagree": 0, "too_close_to_tell": 3}, "mean_difference": 5.0, "mean_absolute_difference_as_percent_of_the_mean_size": 24.6, "mean_absolute_difference_in_changes_between_members_as_percent_of_their_mean_size": 7.1}, "LC-ωPBE-D3(BJ) against ωB97M-V": {"on_each_member's_sign": {"agree": 8, "disagree": 0, "too_close_to_tell": 3}, "on_each_pair's_order": {"agree": 51, "disagree": 0, "too_close_to_tell": 4}, "mean_difference": 2.75, "mean_absolute_difference_as_percent_of_the_mean_size": 15.7, "mean_absolute_difference_in_changes_between_members_as_percent_of_their_mean_size": 9.2}, "CCSD(T) against ωB97M-V": {"on_each_member's_sign": {"agree": 9, "disagree": 0, "too_close_to_tell": 2}, "on_each_pair's_order": {"agree": 51, "disagree": 0, "too_close_to_tell": 4}, "mean_difference": -1.83, "mean_absolute_difference_as_percent_of_the_mean_size": 9.4, "mean_absolute_difference_in_changes_between_members_as_percent_of_their_mean_size": 6.5}, "ωB97M-V in C-PCM against ωB97M-V": {"on_each_member's_sign": {"agree": 7, "disagree": 2, "too_close_to_tell": 2}, "on_each_pair's_order": {"agree": 48, "disagree": 0, "too_close_to_tell": 7}, "mean_difference": 9.84, "mean_absolute_difference_as_percent_of_the_mean_size": 48.3, "mean_absolute_difference_in_changes_between_members_as_percent_of_their_mean_size": 18.5}}}]}